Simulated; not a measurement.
{"formula": "WMoS4", "space_group": "Cmm2", "property": "point defect", "of": {"defect": "Nb on W's site"}, "method": {"name": "r²SCAN+rVV10 supercell at one k-point, searched from several starting structures in PBEsol, corrected for its size, and set against HSE06's band edges", "program": "VASP 6.6.1, with our DFT code for the band edges and the permittivity, and pydefect 0.10.1 for the correction", "known_error": "Twenty-four acceptors' levels were 0.26 eV from measured ones on average, and mostly too deep; formation energies were 0.5 eV off for Schottky and Frenkel pairs, nearly all in halides, and a like calculation of neutral oxygen vacancies was 0.8 eV off."}, "notes": ["Charges from +1 to −1 were calculated, in a supercell of 48 atoms whose images lie 9.6 Å apart. There, at one mean-value k-point, away from Γ, VASP relaxed eight defect structures with PBEsol, and then, with r²SCAN+rVV10, the best at each charge that the defect held. A relaxation stops, often at its first step in the second functional, once it is predicted to gain under 4 meV more in the first or 8 meV in the second, and that gain is counted. One that runs out of steps may have up to 50 meV left. The size correction (after Kumagai and Oba) uses a static permittivity of 5.3 to 14.0 by axis.", "Where Nb has a partly filled d or f shell, its levels are less sure, since r²SCAN misplaces such a shell.", "Only the nearest neighbours are listed, so longer bonds may be left out."], "caution": "The crystal's structure or ground state is in some doubt; see the notes after the results.", "structure": {"cell": {"a": 3.179, "b": 12.644, "c": 5.488}, "sites": [["W", "2a", 0, 0, 0], ["Mo", "2b", 0, 0.5, 0.4978], ["S", "4e", 0, 0.1233, 0.3318], ["S", "4e", 0, 0.3769, 0.833]], "relaxed_in": "r²SCAN+rVV10", "starting_structure": "a calculated one from the Open Quantum Materials Database"}, "values": {"host_band_gap_eV": 1.53, "stable_charges": [0, -1], "transition_levels": [{"charges": "0/-1", "above_valence_band_eV": 0.1, "below_conduction_band_eV": 1.43, "kind": "shallow acceptor"}], "formation_energy_with_fermi_level_at_valence_band_top_eV": {"0": 0.18, "-1": 0.28}, "formation_energy_with_fermi_level_in_mid_gap_eV": -0.49, "growth_for_these_energies": {"favours_the_defect": "most", "chemical_potentials_from_elements_at_0_K_eV": {"Nb": -3.24, "W": -2.31}, "in_equilibrium_with": ["solid MoS₂ from the Materials Project", "solid NbS₂ from the Materials Project"]}}, "ground_state": {"method": "r²SCAN+rVV10", "program": "our DFT code", "energy_above_hull_meV_per_atom": 3, "magnetic_order": "none"}, "notes_on_the_results": {"notes": ["Aligned by the mean electrostatic potential, HSE06's valence-band top lies 0.26 eV below r²SCAN+rVV10's, and its conduction-band bottom 0.19 eV above r²SCAN+rVV10's, whose gap is 1.08 eV with the supercell's settings. These values leave out spin–orbit coupling, which narrows the ground state's gap by 0.05 eV. Unless it is said below, a deep level stays put while those edges move, so its depth changes by that edge's shift.", "The level (0/−1) is shallow: no deeper state of its hole was found by a search that began in PBEsol, and a hydrogen-like model with a calculated band mass of 0.76 free-electron masses binds it by roughly 0.1 eV.", "At a charge of −1, it has 6 S at 2.46 Å, where W had 6 S at 2.40 Å.", "These energies put the crystal 3 meV per atom above its competing phases of other formulas, which is within the functional's error, so it is taken as level with them, which narrows the chemical potentials' range or fixes them.", "With the Fermi level less than 1.25 eV below the conduction-band bottom its energy is below zero, so it would form until it had pushed the Fermi level back.", "The remaining notes are on the crystal's structure and ground state.", "At its size, the gap in r²SCAN+rVV10 is typically 20 to 40% too narrow, by our tests, and can be under half the real one."]}, "run_times": {"this_property": ["Our DFT code, r²SCAN single point, 2 runs (6 atoms): 5 s (120 k-points) and 9 s (360 k-points) on 4 vCPUs (AMD EPYC).", "Our DFT code, r²SCAN single point with band energies, 4 runs (6 atoms): from 6 s (120 k-points, bands at 35 k-points) to 8 s (162 k-points, bands at 4 k-points) on 4 vCPUs (AMD EPYC), summing to 30 s.", "Our DFT code, HSE06 single point with band energies (6 atoms, 162 k-points, bands at 3 k-points): 60 s on 16 vCPUs (AMD EPYC).", "Our DFT code, r²SCAN DFPT Γ-point phonons, permittivity and Born charges with their ground state (6 atoms, 160 k-points, further k-points of its own for the field's response): 25 s on 16 vCPUs (AMD EPYC).", "pydefect, finite-size charge corrections, 7 runs: 2 to 3 s each on 4 vCPUs (AMD EPYC), summing to 19 s.", "Its runs, timed or not, include those on the perfect crystal, and any on an element, but not those behind its hull of competing phases."]}}